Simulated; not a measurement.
{"formula": "Mg4MnTe4S", "space_group": "I-4", "property": "refractive index and optical absorption", "method": {"name": "r²SCAN+rVV10 by independent particles, moved to HSE06's gap, without excitons, local fields, phonons or spin–orbit coupling", "program": "dft", "known_error": "We have no test on magnets, and in our tests on 54 other crystals with direct gaps over 1.2 eV, it missed the refractive index measured below the gap by 3% on average."}, "notes": ["In a magnet one shift for all transitions is crude, and those within an ion's own shell, which colour many such crystals, are missing. If p, d or f levels of Te form a band edge, spin–orbit coupling mixes them, which can brighten a weak or forbidden transition, though not one that parity forbids.", "Spin–orbit coupling, which is left out, narrows the band gap by an estimated 0.18 eV, and may move the onsets by as much.", "The onsets share the error of HSE06's gap. In our tests on eight chalcogenides of divalent manganese, HSE06 missed the measured gap by 0.3 eV on average, and was about 1 eV too narrow in the one oxide.", "The remaining notes are on the crystal's structure and ground state.", "Without a U, the gap in r²SCAN+rVV10 of a compound with moments on an open d shell can be several times too narrow.", "With spin–orbit coupling a gap in r²SCAN+rVV10 is usually too narrow, so it needn't be nearer the real one than the gap without.", "r²SCAN+rVV10 can choose the wrong magnetic order, or give one to a crystal that really has none."], "structure": {"cell": {"a": 9.867, "c": 6.258}, "sites": [["Mg", "8g", 0.0913, 0.3147, 0.4736], ["Mn", "2a", 0, 0, 0], ["Te", "8g", 0.0997, 0.7963, 0.7529], ["S", "2c", 0, 0.5, 0.25]], "relaxed_in": "r²SCAN+rVV10", "starting_structure": "a calculated one, made by putting other elements into a structure from the Materials Project or the Crystallography Open Database and relaxing it with the learned potential PET-OMat"}, "values": {"refractive_index_at_long_wavelengths": 2.25, "electronic_permittivity": 5.08, "refractive_index_at_589_nm": 2.38, "refractive_index_at_589_nm_by_polarisation": {"across c": 2.38, "along c": 2.37}, "birefringence_at_long_wavelengths": 0.003, "birefringence_at_589_nm": 0.006, "abbe_number": 13, "onset_of_direct_absorption_at_1_per_μm_eV": 3.34, "onset_above_band_gap_eV": 0.12, "onset_of_direct_absorption_at_10_per_μm_eV": 4.1, "direct_absorption_at_589_nm_per_μm": 0, "efficiency_of_an_ideal_solar_cell_0.5_μm_thick_by_direct_absorption_percent": 2.1}, "ground_state": {"method": "r²SCAN+rVV10", "program": "dft", "energy_above_hull_meV_per_atom": 36, "magnetic_order": "antiferromagnetic"}, "notes_on_the_results": {"notes": ["Every transition is moved up by 0.61 eV, which makes the least direct gap 3.22 eV, as in HSE06. That is also its band gap.", "The transition across r²SCAN+rVV10's least direct gap is weak: its Kane energy 2|p|²/m is 0.11 eV, as a mean over polarisations (0.17 across c and 0.00 along c). That is summed over the 2 transitions within about 0.03 eV of the lowest. The first transition at that point whose mean Kane energy is 1 eV or more lies 0.24 eV higher.", "The polarisations' onsets lie close together: their spread, from where one reaches 1 per μm to where all do, is 0.06 eV.", "Up to 10 eV, the mean ε₂, smoothed, has peaks of 1.1 at 3.7 eV, 5.9 at 4.6 eV and 11 at 6.0 eV."]}, "run_times": {"this_property": ["HSE06 single point with band energies (20 atoms, 16 k-points, bands at 1 k-point, spin-polarised): 56 s on 32 vCPUs (AMD EPYC).", "r²SCAN+rVV10 single point with independent-particle optics, 2 runs (20 atoms, 80 k-points, spin-polarised): 1.9 min (1 k-point for the optics, 55 empty bands) and 55 min (117 empty bands) on 16 vCPUs (AMD EPYC).", "Together these used 16 vCPU-hours."]}}